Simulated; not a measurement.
{"title": "A matched pair for the selective deposition of Ru: Ru(acac)₂(CO)₂, with no inhibitor, on W(110) and on SiO₂", "precursor": "Ru(acac)₂(CO)₂ [bis(acetylacetonato)dicarbonylruthenium]", "co-reactant": "H₂ [hydrogen]", "series": ["Selective deposition: Ru(acac)₂(CO)₂ [bis(acetylacetonato)dicarbonylruthenium], with no inhibitor, on two surfaces. The first is each member in turn, and the second is amorphous SiO₂ with 4.1 OH per nm²", "Selective deposition: each precursor, with no inhibitor, on two surfaces. The first is bare W(110), and the second is amorphous SiO₂ with 4.1 OH per nm²"], "method": "Plane-wave PAW DFT, on periodic slabs. Learned potentials quenched any glass and proposed the poses and paths, and r²SCAN+rVV10 refined the lowest, so it gives the structures, bond lengths and charges. The other functionals' energies are single points on those structures, with hybrids only where the slab has a gap. A lower pose or path may exist, and only a few sorts of first reaction were searched.", "known_errors": "Such calculations failed our test of whether they predict a measured selectivity. A kinetic rule, which we fixed beforehand, turned their energies into a call of growth on one surface, on the other, or with no selectivity. It was right for 22 of 50 published cases (44%), where always saying “no selectivity” is right for 25. Of the 25 selective cases it got 6 and had 3 backwards, and it called 9 of the other 25 selective. Where all the functionals agreed it was right for 19 of 38. On 24 further cases it got 11, as does that same guess. This tests the slabs, the energies and that rule together, and says nothing of any one energy's accuracy. The simpler comparisons of rates that are given here weren't tested themselves, and neither they nor the methods' agreement should be read as a forecast of whether or where a film grows. Each surface is one small, ideal patch, which is taken to stay as it is. A rate is that of the most reactive site that was found, however scarce, so a face with few such sites can seem as reactive as one with many. Steps, grain boundaries, dirt, later reactions, the precursor's decomposition in the gas and the growth of nuclei are left out, so a ratio of first steps' rates isn't a film's selectivity. This method's transition states missed our check against measurements: r²SCAN+rVV10 put 18 of 19, mostly of small molecules on silicon and metals, lower against the gas than experiments do, and was off by 0.38 eV on average (76% of their mean size, or 3.7 decades in a rate at 250 °C), and rev-vdW-DF2 by 0.30 eV (59%). A second check judged r²SCAN+rVV10's mean errors by pass marks that we fixed beforehand. Its measurements are mostly of small molecules, and its desorptions mostly of weakly bound ones, near 200 K. The 55 free-energy barriers to desorption from metals were 22% off, mostly too high, which passes, but is no better than guessing one value for all (rev-vdW-DF2 was 30% off, mostly too low, and misses). Without Au and Ag r²SCAN+rVV10's error is 32%, which would miss. The 31 on bare oxides and graphite were 18% off, which passes (rev-vdW-DF2 was 29% off, and misses). The 20 prefactors of desorption were 1.5 decades off, mostly too high, which only just passes, but is no better than guessing one value for all. The 16 free-energy barriers to a first reaction on metals were 26% off, mostly too low, which misses (rev-vdW-DF2 was 26% off, mostly too low, and misses). The 14 free-energy barriers to a layer's decomposition on metals were 51% off, mostly too high, which misses, and is no better than guessing one value for all (rev-vdW-DF2 was 50% off, and misses). The worst was four times too high, in a perfect layer that left its fragments no free site, and 3 more layers gave no value. The 10 chances that a precursor reacts at a collision were 4.2 decades off, too high in 8, which misses, and is no better than guessing one value for all (rev-vdW-DF2 was 4.0 decades off, too high in 8, and misses). About half of those references are our estimates from the dose that saturates a face, whereas the calculation is for its best site. The 12 chances that H₂ or CH₄ reacts at a collision with a metal were 1.6 decades off, too high in 12, which passes (rev-vdW-DF2 was 1.0 decades off, too high in 10, and passes). The 43 full layers' densities were 27% off, which misses. On metals the outcome was right for 42 of 43 molecules that react on heating, and 18 of 27 that leave whole, which misses. Another 5 of its slowest cases hadn't ended. No rate was checked for a precursor of Mo, Ru or Hf, on a native oxide, or for any precursor on a layer. The SiO₂ slab isn't in its lowest form. The values here count from the slab as it was prepared, unless they say otherwise.", "definitions": "Energies are electronic ones, in eV, with no zero-point term. A binding energy, a top and a reaction energy count from the surface and the molecule apart, and are negative where they lie lower. A reaction's top is its highest saddle, or what stands in for one, and its products may lie higher still. Its barrier is that top above the whole molecule's bound state, as it's given. No barrier was searched between that state and the gas or a path's start, so the desorption barrier is taken as the binding's size. A reaction's values are those of the site where its path was followed, and its product may lie lower at another. A table of the fastest reaction's rates takes each method's own fastest at each temperature. A star marks what is bound to the surface, and ·H a molecule or ligand that has taken up a hydrogen.", "rates": {"about": "Rates are by transition-state theory, from each named method's energies on r²SCAN+rVV10's structures, with a value for each temperature. The spread is the range of the methods' logarithms. rev-vdW-DF2 and optB88-vdW are close kin, so their agreement shows little. Gases are ideal, with their translation, rigid rotation, symmetry number and spin. Calculated vibrations are r²SCAN+rVV10's harmonic ones, of the whole molecule and of the surface's light atoms that it engages. A small imaginary one counts as real, and any under 50 cm⁻¹ is raised to that. Estimated vibrations come from a rule of ours, which turns a gas's rigid motions into soft vibrations and is fitted to calculated ones, so their prefactors are only typical ones. On 919 calculated states, most of them outside that fit, it misses the free energy's thermal part by 12% on average (about 13-fold in a rate at 280 °C), and by far more with bulky ligands, so it's shifted to match a like calculated state where there is one. Every site is taken to cover 0.2 nm², to match the calculated one, to ignore its neighbours and to trap each molecule that strikes it while it's empty. Desorption follows from that by detailed balance. “At once” marks a constant over kT/h, about 10¹³ s⁻¹, where this theory fails and no spread is given. A reaction's rate is how fast an unreacted site is converted for good, if that were its only reaction. A product can fall back until its by-product leaves, or until a further step uses it up, which is assumed to take a second. Only the time that a site spends unreacted is counted, so a rate can exceed that step's. An H atom that splits off an arriving molecule on a metal is assumed not to return. The rate includes the wait for a molecule, so it can't exceed the collisions, and methods that all reach that limit may still differ on the barrier. Tunnelling, other conformers and a weakly bound molecule's free gliding are left out, so the spread isn't the whole error. These are single steps on an ideal face, and not rates of growth.", "celsius": [150, 250, 350], "pressures_Pa": {"precursor": 10, "co-reactant": 100}}, "surfaces": {"W(110)": {"is": "bare W(110)", "work_function_eV": {"r²SCAN+rVV10": 4.99}}, "SiO₂": {"is": "amorphous SiO₂ with 4.1 OH per nm²", "note": "This is one patch of 1.5 nm² of one glass, whose sites differ from each other and from other patches'. It has strained small rings, and hollows about 5 Å deep.", "slab's_band_edges_from_the_vacuum_eV": {"r²SCAN+rVV10": {"highest_filled": -8.15, "lowest_empty": -1.93}, "HSE06-D3(BJ)": {"highest_filled": -9.09, "lowest_empty": -1.75}}}}, "precursor_on_the_clean_surfaces": {"SiO₂": {"cell": "1.45 nm², 101 atoms before the gas, 1×1 k-points and 540 eV", "doubts": ["Some of these results are doubtful; see the notes after them."], "whole_molecule": {"held_by": "2 hydrogen bonds between its O and the face's H", "shortest_distances_Å": {"its O to the face's H": 1.76}, "bader_charge_of_the_bound_molecule_e": 0.08, "binding_energy_eV": {"r²SCAN+rVV10": -1.33, "rev-vdW-DF2": -1.21, "optB88-vdW": -1.55, "HSE06-D3(BJ)": -1.38, "ωB97M-V": -1.39, "spread": "0.34 eV (26%)"}, "vibrations": "calculated", "desorption": {"log10_prefactor_per_second_at_250_C": 20.5, "log10_rate_constant_per_second": {"r²SCAN+rVV10": [5.7, 8.6, 10.5], "rev-vdW-DF2": [7.1, 9.7, 11.4], "optB88-vdW": [3.1, 6.4, 8.7], "HSE06-D3(BJ)": [5.1, 8.1, 10.0], "ωB97M-V": [5.0, 8.0, 10.0], "spread": [4.0, 3.3, 2.7]}}}, "fastest_reaction_by_r²SCAN+rVV10_at_250_C": {"equation": "O–H* + Ru(acac)₂(CO)₂ → O–Ru(acac)(CO)₂* + Hacac", "doubts": ["Its top is the highest structure on the lowest way through all that DFT's search calculated, and may be no true saddle.", "Its rate, and any one energy for its whole equation, let the by-product leave as the product takes its settled form, which has more bonds to the face. No barrier to that was searched for, so the rate is an upper limit.", "Some of these results are doubtful; see the notes after them."], "sort": "exchange of its acac with the face's O–H", "lengths_at_its_top_Å": {"O–H, parting": 1.04, "H–O, forming": 1.41, "Ru–O, forming": 2.68}, "barrier_eV": {"r²SCAN+rVV10": 1.12, "rev-vdW-DF2": 1.08, "optB88-vdW": 1.03, "HSE06-D3(BJ)": 0.98, "ωB97M-V": 1.16, "spread": "0.18 eV (16%)"}, "reaction_energy_with_the_by_product_in_the_gas_eV": {"r²SCAN+rVV10": 0.19, "rev-vdW-DF2": 0.26, "optB88-vdW": 0.15, "HSE06-D3(BJ)": 0.15, "ωB97M-V": 0.14, "spread": "0.12 eV (63%)"}, "vibrations": "calculated", "log10_prefactor_per_second_at_250_C": 12.5, "notes_on_the_results": {"doubts": ["An approximate top stands in for its transition state, so its rate is rough.", "On its path the molecule comes near its periodic image, so the values include that contact."]}}, "other_reactions": [{"equation": "Ru(acac)₂(CO)₂ → Ru(acac)₂(CO)* + CO", "r²SCAN+rVV10": {"reaction_energy_with_the_by_product_in_the_gas_eV": 0.46}}], "notes_on_the_results": {"doubts": ["D3's coefficients for Ru switch near these structures, by a step of about 0.09 eV for each such atom, so HSE06-D3(BJ)'s values are less sure."]}}}, "co_reactant_on_the_clean_surface": {"W(110)": {"cell": "1.13 nm², 64 atoms before the gas, 3×3 k-points and 510 eV", "doubts": ["Some of these results are doubtful; see the notes after them."], "whole_molecule": {"held_by": "2 bonds between its H and the face's W", "shortest_distances_Å": {"its H to the face's W": 1.87}, "its_most_stretched_bond": "H–H, by 21%", "bader_charge_of_the_bound_molecule_e": -0.18, "binding_energy_eV": {"r²SCAN+rVV10": -0.57, "rev-vdW-DF2": -0.42, "optB88-vdW": -0.35, "spread": "0.22 eV (39%)"}, "vibrations": "calculated", "desorption": {"log10_prefactor_per_second_at_250_C": 14.7, "log10_rate_constant_per_second": {"r²SCAN+rVV10": [8.5, 9.7, 10.5], "rev-vdW-DF2": [10.3, 11.1, 11.7], "optB88-vdW": [11.1, 11.8, 12.3], "spread": [2.6, 2.1, 1.8]}}}, "fastest_reaction_by_r²SCAN+rVV10_at_250_C": {"equation": "H₂ → H* + H*", "sort": "scission of its H–H bond", "lengths_at_its_top_Å": {"H–H, parting": 1.04}, "bader_charge_of_the_gas's_atoms_at_its_end_e": -0.98, "barrier_eV": {"r²SCAN+rVV10": 0.03, "rev-vdW-DF2": 0.04, "optB88-vdW": 0.05, "spread": "0.02 eV"}, "top_eV": {"r²SCAN+rVV10": -0.55, "rev-vdW-DF2": -0.38, "optB88-vdW": -0.3, "spread": "0.25 eV (45%)"}, "reaction_energy_eV": {"r²SCAN+rVV10": -1.77, "rev-vdW-DF2": -1.44, "optB88-vdW": -1.34, "spread": "0.43 eV (24%)"}, "vibrations": "calculated"}, "log10_rate_of_the_fastest_reaction_per_site_per_second": {"r²SCAN+rVV10": [6.3, 6.2, 6.2], "rev-vdW-DF2": [6.3, 6.2, 6.1], "optB88-vdW": [6.2, 6.2, 6.1], "spread": [0.1, 0.0, 0.1]}, "notes_on_the_results": {"doubts": ["The bound molecule has a bond far longer than in the gas (H–H, by 21%), so it's only loosely called whole."]}}}, "co_reactant_on_what_the_precursor_leaves_at_250_C": {"SiO₂": {"the_fragment": "It's the product of O–H* + Ru(acac)₂(CO)₂ → O–Ru(acac)(CO)₂* + Hacac. The fragment is taken as given. By r²SCAN+rVV10 at 250 °C and 10 Pa it forms at 10^-2.2 s⁻¹ for each site. That first reaction has doubts of its own. An atom that is called the face's may be the fragment's.", "cell": "1.45 nm², 119 atoms before the gas, 1×1 k-points and 540 eV", "doubts": ["Some of these results are doubtful; see the notes after them."], "whole_molecule": {"held_by": "2 bonds between its H and the face's Ru", "shortest_distances_Å": {"its H to the face's Ru": 1.74}, "its_most_stretched_bond": "H–H, by 13%", "bader_charge_of_the_bound_molecule_e": 0.06, "binding_energy_eV": {"r²SCAN+rVV10": -0.4, "rev-vdW-DF2": -0.38, "optB88-vdW": -0.48, "HSE06-D3(BJ)": -0.61, "ωB97M-V": -0.5, "spread": "0.23 eV (58%)"}, "vibrations": "calculated"}, "fastest_reaction_by_r²SCAN+rVV10_at_250_C": {"equation": "Ru(acac)(CO)₂* + H₂ → RuH(CO)₂* + Hacac", "doubts": ["Its top is the highest structure on the lowest way through all that DFT's search calculated, and may be no true saddle.", "Some of these results are doubtful; see the notes after them."], "sort": "transfer of its hydrogen to the fragment's acac", "lengths_at_its_top_Å": {"H–H, parting": 1.12, "H–O, forming": 1.25, "Ru–H, forming": 1.67}, "barrier_eV": {"r²SCAN+rVV10": 0.87, "rev-vdW-DF2": 0.82, "optB88-vdW": 0.88, "HSE06-D3(BJ)": 0.85, "ωB97M-V": 0.98, "spread": "0.16 eV (18%)"}, "top_eV": {"r²SCAN+rVV10": 0.47, "rev-vdW-DF2": 0.44, "optB88-vdW": 0.4, "HSE06-D3(BJ)": 0.23, "ωB97M-V": 0.48, "spread": "0.25 eV (53%)"}, "reaction_energy_with_the_by_product_in_the_gas_eV": {"r²SCAN+rVV10": 0.74, "rev-vdW-DF2": 0.67, "optB88-vdW": 0.89, "HSE06-D3(BJ)": 0.42, "ωB97M-V": 0.73, "spread": "0.47 eV (64%)"}, "desorption_barrier_of_the_by_product_eV": {"r²SCAN+rVV10": 1.38, "rev-vdW-DF2": 1.3, "optB88-vdW": 1.55, "HSE06-D3(BJ)": 1.33, "ωB97M-V": 1.43, "spread": "0.25 eV (18%)"}, "vibrations": "calculated", "log10_prefactor_per_second_at_250_C": 12.9, "notes_on_the_results": {"doubts": ["An approximate top stands in for its transition state, so its rate is rough."]}}, "log10_rate_of_the_fastest_reaction_per_site_per_second": {"r²SCAN+rVV10": [-2.6, -1.4, -0.6], "rev-vdW-DF2": [-2.2, -1.1, -0.4], "optB88-vdW": [-2.2, -0.8, 0.0], "HSE06-D3(BJ)": [0.3, 0.9, 1.3], "ωB97M-V": [-2.6, -1.5, -0.7], "spread": [2.9, 2.4, 2.0]}, "notes_on_the_results": {"doubts": ["The face has rearranged under the bound molecule, in that 1 of its Ru–O bonds parted. The binding includes that, and no barrier to it was searched for.", "D3's coefficients for Ru switch near these structures, by a step of about 0.09 eV for each such atom, so HSE06-D3(BJ)'s values are less sure."]}}}, "comparison": {"about": "These are calculated steps on ideal slabs, and no forecast of whether or where a film grows, even where the methods agree. A rule that we built on such steps called 22 of 50 published cases of selective deposition rightly (44%), where always saying “no selectivity” gets 25. What follows comes from the same states as the rates above. The precursor's uptake is how often an empty site gains it for at least a second. Where the bound molecule stays that long, every collision is assumed to count, less any that a calculated saddle before that state turns back. Otherwise it's the collisions times the chance of its likeliest reaction that leaves its central atom there. It has a range where a product can fall back or carry that atom off, or where the whole molecule, if it ignored its neighbours, would fill most sites but leaves within a second, as the further step that uses that state up takes a second or no time. Where r²SCAN+rVV10 has a by-product leave within that second, its calculated exit is the further step, and gives no range.", "log10_of_the_precursor's_uptake_on_W(110)_over_that_on_SiO₂": {"r²SCAN+rVV10": [5.9, 6.3, 6.6], "rev-vdW-DF2": [6.8, 7.0, 7.2], "optB88-vdW": ["0.0 to 3.0", 3.4, 4.1], "spread": [6.8, 3.6, 3.1]}, "at_250_C": "By r²SCAN+rVV10, on W(110) the precursor binds by 6.0 eV and stays, and is assumed to be taken up at every collision, which is an upper limit, as any barrier on its way in is left out. On W(110) its bound state already has a bond far longer than in the gas, and so is partly reacted. On SiO₂ the precursor is taken up by reacting (O–H* + Ru(acac)₂(CO)₂ → O–Ru(acac)(CO)₂* + Hacac), at very roughly 10^-2 s⁻¹. On SiO₂ the top is approximate, so the rate is rough. On SiO₂ part of that reaction's way has no calculated top, so the rate may be too high. Its calculated uptake is at least tenfold faster on W(110) by all 3 methods. It's over 1 s⁻¹ on both by optB88-vdW."}, "run_times": {"about": "Measured hours of all the calculations that this pair draws on, most of which other records share. A card is a GPU.", "programs": ["dft", "dft", "PET-MAD-S 1.6.0", "dft-python", "simple-dftd3 1.7"], "r²SCAN+rVV10": {"core_hours": 1956.63, "card_hours": 0.21}, "rev-vdW-DF2": {"core_hours": 74.59}, "optB88-vdW": {"core_hours": 55.29}, "HSE06-D3(BJ)": {"core_hours": 41.48}, "ωB97M-V": {"core_hours": 306.6, "card_hours": 0.01}, "searches, and other runs": {"core_hours": 308.54, "card_hours": 0.14}}}